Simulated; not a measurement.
{"formula": "Ca3GeO", "space_group": "Pnma", "property": "dielectric response", "method": {"name": "r²SCAN perturbation theory, at 0 K", "program": "dft", "known_error": "In our tests against measurements, in r²SCAN, electronic permittivities of main-group and closed-shell compounds were typically 4% too high (65 crystals), and static ones from 20 to 40 were 16% off (20, mostly measured at room temperature)."}, "notes": ["In our tests on crystals that have gaps under 1.5 eV and no Pb or Bi, the electronic permittivity was up to 40% off.", "The indices and the reflectance, at normal incidence, hold well below the gap and above the vibrations, and the polarisability is by Clausius and Mossotti's relation. A single permittivity is a mean over directions, and the single index and the reflectance follow from the mean electronic permittivity. The principal indices are listed lowest first, and the birefringence is their spread.", "Tensors have x along a and y in the plane of a and b, and a Born tensor is that of the atom at its site's listed position, with a row for each direction of the field. An element's sites are numbered in the structure's order.", "The listed frequencies are harmonic, at Γ and transverse, with each degenerate set given once. Stability away from Γ wasn't calculated."], "caution": "Some of these results are doubtful; see the notes after them.", "structure": {"cell": {"a": 6.649, "b": 9.413, "c": 6.669}, "sites": [["Ca", "4c", 0.002, 0.25, 0.0384], ["Ca", "8d", 0.2353, 0.0195, 0.7353], ["Ge", "4c", 0.4934, 0.25, -0.0011], ["O", "4a", 0, 0, 0]], "relaxed_in": "r²SCAN", "starting_structure": "a measured one from the Crystallography Open Database"}, "values": {"static_permittivity": 29.2, "electronic_permittivity": 13.0, "ionic_permittivity": 16.2, "refractive_index": 3.6, "principal_refractive_indices": [3.592, 3.601, 3.604], "birefringence": 0.012, "reflectance_below_the_gap": 0.319, "electronic_polarisability_Å3_per_formula_unit": 19.9, "static_permittivity_tensor": [[30.9, 0, 0], [0, 28.8, 0], [0, 0, 27.9]], "electronic_permittivity_tensor": [[13.0, 0, 0], [0, 12.9, 0], [0, 0, 13.0]], "born_charges_e": [{"site": "Ca1", "mean": 2.29, "tensor": [[2.59, 0, 0], [0, 1.73, 0], [-0.05, 0, 2.56]]}, {"site": "Ca2", "mean": 2.31, "tensor": [[2.17, 0.03, 0.45], [-0.02, 2.57, 0.02], [0.45, 0.04, 2.19]]}, {"site": "Ge", "mean": -3.7, "tensor": [[-3.72, 0, 0.09], [0, -3.66, 0], [0.06, 0, -3.72]]}, {"site": "O", "mean": -3.22, "tensor": [[-3.22, -0.06, 0.07], [-0.04, -3.22, 0], [-0.09, 0.03, -3.21]]}], "infrared_active_frequencies_cm-1": [103, 112, 112, 124, 126, 132, 143, 146, 149, 161, 163, 198, 245, 262, 265, 268, 333, 335, 335, 339, 376, 378, 384, 386, 429], "permittivity_that_each_adds": [0.37, 1.04, 3.41, 0.92, 3.67, 2.02, 0.39, 0.18, 0.43, 0.0, 0.0, 0.0, 0.0, 0.22, 0.22, 0.25, 0.95, 1.03, 1.0, 0.07, 0.01, 0.01, 0.02, 0.02, 0.0], "other_optical_frequencies_cm-1": [27, 31, 32, 59, 85, 104, 108, 118, 124, 126, 128, 132, 148, 151, 153, 163, 170, 195, 195, 196, 213, 221, 222, 227, 250, 254, 271, 333, 334, 338, 364, 384], "highest_polar_longitudinal_frequency_cm-1": 429}, "ground_state": {"method": "r²SCAN", "program": "dft", "energy_above_hull_meV_per_atom": 0, "magnetic_order": "none"}, "notes_on_the_results": {"notes": ["The k-mesh may be coarse for the vibrations. It wasn't refined further, since a small error in their forces would change the static permittivity by under 4%.", "The least direct gap is only 0.43 eV in r²SCAN, whose gaps are usually too narrow, so the electronic permittivity and the figures that follow from it may be too large. In our tests r²SCAN's ε∞ was 7% above measurement in GaAs, but 29% in Cu₂O, whose band edge has d states.", "Of the 16.2 that the ions add to the mean permittivity, 3.67 comes from the vibration at 126 cm⁻¹ (kinetic energy 60% Ge and 38% Ca), 3.41 from that at 112 cm⁻¹ (73% Ge and 25% Ca) and 2.02 from that at 132 cm⁻¹ (53% Ca and 46% Ge). The lowest vibration that adds 0.1 or more is at 103 cm⁻¹ (91% Ca), and adds 0.37. The polar vibrations' mean frequency, weighted by what each adds and taken over inverse squares, is 136 cm⁻¹.", "The lowest optical vibration's kinetic energy is 99% Ca, and the highest one's 90% O and 10% Ca.", "The structure's symmetry forbids piezoelectricity.", "The remaining notes are on the crystal's structure and ground state.", "In r²SCAN, a gap as narrow as this crystal's is often half the real one, or less."]}, "run_times": {"this_property": ["r²SCAN DFPT Γ-point phonons, permittivity and Born charges with their ground state (20 atoms, 96 k-points, 567-point k-mesh for the density and further k-points of its own for the field's response): 14 min on 16 vCPUs (AMD EPYC)."]}}